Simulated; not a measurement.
{"formula": "SrNi3Zn9", "space_group": "C2/m", "property": "orbital make-up of the electronic states", "method": {"name": "r²SCAN, with Löwdin's projections of the states", "program": "our DFT code", "known_error": "In our tests on 61 crystals, our DFT code and VASP agreed within 0.05 eV on a centre and 1 point on a share nine times in ten, but another choice of orbitals often changes a share by 10 to 60% of itself, and typically moves a centre by 0.1 eV, or by 0.3 for an early metal's d and 0.7 for a metal's p."}, "notes": ["Our DFT code projects the states on free atoms' orbitals, made orthogonal by Löwdin's method, and our own script averages over energy, so counts and shares are approximate.", "A shell's centre is the mean energy of the middle 80% of its filled states, over all its element's atoms, and its marks are the means around their 10% and 90% points. Its count includes its share of the bonds, so a formally empty shell has one too.", "In our tests against measurement (in arXiv:1505.05245 and arXiv:2007.11150), r²SCAN put the d states of Zn and Cd 1.6 to 3.2 eV too high.", "Energies are from the Fermi level, and states are counted down to −12 eV, or −17 for Zn 3d. A shell may have gaps between its marks, so its centre is a mean and needn't be a level. Weight in a distant band can pull a mark far out, and the centre too.", "Densities of states are of both spins, and are converged to about 5%, except beside narrow peaks and in dips. Those at the Fermi level are averaged over about 0.1 eV, so beside a steep edge they take in its tail.", "The empty d shell of Sr is projected on for the shares, and not for the counts.", "The d shell of Sr is wide enough to take in part of the neighbours' states, so its weight at the Fermi level can be too high."], "caution": "Some of these results are doubtful; see the notes after them.", "values": {"filled_shells": {"Ni 3d": {"electrons_per_atom": 9.1, "centre_eV": -1.79, "lower_mark_eV": -3.1, "upper_mark_eV": -0.8}, "Zn 3d": {"electrons_per_atom": 10.0, "centre_eV": -7.57, "lower_mark_eV": -8.1, "upper_mark_eV": -7.1}}, "states_at_the_fermi_level_per_eV_per_atom": 0.38, "mean_states_per_eV_per_atom_in_ranges_from_the_fermi_level": {"−1.5 to 0 eV": 0.68, "−0.3 to 0 eV": 0.41, "0 to 0.3 eV": 0.41, "0 to 1.5 eV": 0.34}, "shares_at_the_fermi_level_percent": {"Ni 3d": 29, "Sr 4d": 16, "Zn 3d": 2, "the rest": 53}, "states_at_the_fermi_level_per_eV_per_atom_of_its_element": {"Sr 4d": 0.79, "Ni 3d": 0.47, "Zn 3d": 0.008}}, "structure": {"cell": {"a": 4.951, "b": 12.487, "c": 6.673, "beta": 112.72}, "sites": [["Sr", "2a", 0, 0, 0], ["Ni", "2d", 0, 0.5, 0.5], ["Ni", "4e", 0.25, 0.25, 0], ["Zn", "2c", 0, 0, 0.5], ["Zn", "8j", 0.1122, 0.3809, 0.2279], ["Zn", "8j", 0.1868, 0.1776, 0.3409]], "relaxed_in": "r²SCAN", "starting_structure": "a calculated one from the Alexandria database"}, "ground_state": {"method": "r²SCAN", "program": "our DFT code", "energy_above_hull_meV_per_atom": 44, "magnetic_order": "none"}, "notes_on_the_results": {"notes": ["Within 1.5 eV of the Fermi level the density of states, per eV and atom and averaged over about 0.1 eV, is highest (1.55) at the lower end of that range. Within 1.5 eV of the Fermi level it is lowest (0.21) at +1.45 eV.", "The rest of the states lies in shells that aren't named, such as most elements' outer s, or in no orbital, as between the atoms. At the Fermi level it is so large that the named shells are a poor description. Most metals' empty p shells aren't projected on, so their neighbours' counts and shares take in part of that weight."]}, "run_times": {"this_property": ["Our DFT code, r²SCAN single point with density of states, 2 runs (13 atoms, 384 k-points, 2,475-point k-mesh for the density of states): 74 to 84 s each on 16 vCPUs (AMD EPYC).", "Of these, the runs added for the analysis of the shells (methods run: r²SCAN) used 20 vCPU-minutes.", "Of these, the runs added for the analysis of the Fermi level (methods run: r²SCAN) used 22 vCPU-minutes.", "A calculation may also rest on runs that weren't added for it."]}}